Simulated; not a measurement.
{"formula": "NaPr(SeO4)2", "space_group": "P-1", "property": "point defect", "of": {"defect": "Mg on Na's site"}, "method": {"name": "r²SCAN supercell at one k-point, searched from several starting structures in PBEsol, corrected for its size, and set against HSE06's band edges", "program": "VASP 6.6.1, with our DFT code for the band edges and the permittivity, and pydefect 0.10.1 for the correction"}, "notes": ["Charges from +1 to −1 were calculated, in a supercell of 72 atoms whose images lie 9.7 Å apart. There, at one mean-value k-point, away from Γ, VASP relaxed twelve defect structures with PBEsol, and then, with r²SCAN, the best at each charge that the defect held. A relaxation stops, often at its first step in the second functional, once it is predicted to gain under 4 meV more in the first or 8 meV in the second, and that gain is counted. One that runs out of steps may have up to 50 meV left. The size correction (after Kumagai and Oba) uses a static permittivity of 6.9 to 9.5 by axis.", "Aligned by the mean electrostatic potential, HSE06's valence-band top lies 0.84 eV below r²SCAN's, and its conduction-band bottom 0.49 eV above r²SCAN's, whose gap is 4.45 eV with the supercell's settings. The 4f electrons of Pr are held in the core, so any band edge, level or trapping that they would bring is left out. Unless it is said below, a deep level stays put while those edges move, so its depth changes by that edge's shift.", "This Mg has its usual valence at a charge of +1, so at −1 the last electrons may be trapped on the host's atoms beside it, or lie in its own 3s shell. Only the nearest neighbours are listed, so longer bonds may be left out. HSE06 often makes so wide a gap too narrow, by a few tenths of an eV or, in the widest, by over 2 eV, so levels may lie further from one edge or both than is given, and one just inside the true gap may be missed. The edges' error also passes into the formation energies of charged states, and of those with a shallow or localised carrier.", "The remaining notes are on the crystal's structure and ground state.", "Pr is calculated as trivalent, with its 4f electrons held in the core, so their moment and levels are left out. Its PAW file is pslibrary's, regenerated with an added f projector that was set by agreement with VASP.", "Pr's filled 4f level can really lie above the anions' bands, and narrow the gap greatly.", "The gap in r²SCAN is usually too narrow, unless a real 4f level lies inside it."], "values": {"host_band_gap_eV": 5.78, "stable_charges": [1, -1], "transition_levels": [{"charges": "+1/-1", "above_valence_band_eV": 3.54, "below_conduction_band_eV": 2.24}], "formation_energy_with_fermi_level_at_valence_band_top_eV": {"+1": -1.7, "0": 2.07, "-1": 5.38}, "formation_energy_with_fermi_level_in_mid_gap_eV": 1.19, "growth_for_these_energies": {"chemical_potentials_from_elements_at_0_K_eV": {"Mg": -5.48, "Na": -3.23}, "in_equilibrium_with": ["solid Na₂SeO₄ from the Materials Project", "solid Pr₂(SeO₃)₃ from the Materials Project", "solid MgSeO₃ (structure by analogy)", "solid Pr₂O₂(SeO₄) (structure by analogy)"]}, "capture_of_a_carrier": {"charge_before": -1, "captures": "hole", "zero_phonon_line_eV": 3.32, "relaxation_energy_eV": 1.46, "mean_phonon_energy_meV": 43, "huang_rhys_factor": null, "classical_barrier_to_nonradiative_capture_eV": 0.59, "emission_peak_if_radiative_eV": 1.86, "emission_width_at_300_K_eV": 0.72}}, "structure": {"cell": {"a": 6.611, "b": 7.158, "c": 7.382, "alpha": 80.85, "beta": 82.91, "gamma": 89.58}, "sites": [["Na", "2i", 0.0723, 0.1915, 0.2171], ["Pr", "2i", 0.3566, 0.694, 0.3009], ["Se", "2i", 0.1339, 0.3146, 0.7162], ["Se", "2i", 0.4274, 0.7856, 0.7883], ["O", "2i", 0.0058, 0.8534, 0.3381], ["O", "2i", 0.0327, 0.5161, 0.2613], ["O", "2i", 0.2575, 0.2443, 0.8932], ["O", "2i", 0.2725, 0.7972, 0.9784], ["O", "2i", 0.2859, 0.7865, 0.6201], ["O", "2i", 0.3213, 0.3871, 0.5481], ["O", "2i", 0.4096, 0.0356, 0.2593], ["O", "2i", 0.4358, 0.4052, 0.1812]], "relaxed_in": "r²SCAN", "starting_structure": "a calculated one from the Materials Project"}, "ground_state": {"method": "r²SCAN", "program": "our DFT code", "energy_above_hull_meV_per_atom": 0, "magnetic_order_without_4f_moments": "none"}, "notes_on_the_results": {"notes": ["The level (+1/−1) takes more than one electron at once (negative U), and there the charge 0 lies 0.23 eV higher.", "At a charge of +1, it has 5 O at 2.08 to 2.26 Å, where Na had 7 O at 2.41 to 2.84 Å (of which 3 O are now 3.33 to 3.46 Å away), and lies 0.9 Å off the site. At a charge of −1, it has 5 O at 1.95 to 2.34 Å, where Na had 7 O at 2.41 to 2.84 Å (of which 2 O are now 3.38 to 3.46 Å away), and lies 0.5 Å off the site, and one Se atom has moved 0.8 Å off its site.", "By these energies the crystal can't form from O₂ at 1000 K and 1 bar (−1.10 eV for O), so the growth that needs the least of that gas is taken, whether or not it is the best. The competing phases have Pr only as trivalent, so a real phase with another valence could raise the defect's least cost.", "At a charge of −1 the defect can capture a hole from the valence-band top, which frees 3.32 eV. The atoms then move, by 15.7 amu^½ Å in mass-weighted distance, and give 1.46 eV to phonons, so the emission peaks at 1.86 eV. Of that relaxation, 0.29 eV is the correction for the cell's size, mostly for the ions' polarisation beyond it. The motion and its forces are only those within the cell. By the forces that set off that motion, the phonons' mean energy is 43 meV, and so the Huang–Rhys factor is 34. That makes the band 0.59 eV wide at half its height in the cold, and 0.72 eV at 300 K. The two states' parabolas cross 0.59 eV up, which is the classical barrier to capture without light. Any error in HSE06's gap passes into these energies. This capture is at the level (0/−1), 3.32 eV above the valence-band top and 2.47 eV below the conduction-band bottom. That isn't among the levels above, since the state at a charge of 0 misses being stable by 0.23 eV where it comes nearest. In that state, with one unpaired electron and 91% of the atoms' spin on two O and one Se, it has 5 O at 2.05 to 2.14 Å, where Na had 7 O at 2.41 to 2.84 Å (of which 3 O are now 3.39 to 3.47 Å away), and lies 0.9 Å off the site. Stiff modes rule the phonons' mean energy, and far softer ones the atoms' motion, so that Huang–Rhys factor can't be trusted. The hole is taken from its band's edge, though by this method it first traps itself in this crystal, by 0.90 eV, which would lower the zero-phonon line by as much. In our tests in GaN, this method's emission peaks were 0.15 to 0.9 eV too low.", "With the Fermi level less than 1.70 eV above the valence-band top, or less than 0.40 eV below the conduction-band bottom, its energy is below zero, so it would form until it had pushed the Fermi level back."], "on_the_method": {"known_error": "Twenty donors' levels were 0.15 eV from measured ones on average, but the seven deeper than 0.1 eV were 0.4 off and the worst 1.4; formation energies were 0.5 eV off for Schottky and Frenkel pairs, nearly all in halides, and a like calculation of neutral oxygen vacancies was 0.8 eV off."}}, "run_times": {"this_property": ["Our DFT code, r²SCAN single point (24 atoms, 36 k-points): 24 s on 4 vCPUs (AMD EPYC).", "Our DFT code, HSE06 single point (24 atoms, 16 k-points): 1.8 min on 16 vCPUs (AMD EPYC).", "Our DFT code, r²SCAN single point with band energies (24 atoms, 60 k-points, bands at 4 k-points): 10 s on 16 vCPUs (AMD EPYC).", "Our DFT code, r²SCAN DFPT Γ-point phonons, permittivity and Born charges with their ground state (24 atoms, 36 k-points, 4×4×4 k-mesh for the field's response in a reduced basis): 30 min on 16 vCPUs (AMD EPYC).", "pydefect, finite-size charge corrections, 11 runs: 2 to 3 s each on 4 vCPUs (AMD EPYC), summing to 24 s.", "Its runs, timed or not, include those on the perfect crystal, and any on an element, but not those behind its hull of competing phases."]}}